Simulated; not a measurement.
{"formula": "BaCuIrO5", "space_group": "C2/c", "property": "Mössbauer parameters", "of": {"nucleus": "193Ir"}, "method": {"name": "r²SCAN", "program": "dft", "known_error": "These runs use the DFT code's usual PAW data, as the ground state did."}, "notes": ["The hyperfine field rests on the calculated magnetic order, leaves out its orbital and dipolar parts, which can be as large, and isn't given as a value. It has hardly been tested at this nucleus, and may be several times off.", "Spin–orbit coupling is left out, which can move the gradients at and beside Ir. In our tests it moved some heavy elements' by next to nothing, and Bi's in Bi₂Se₃ by over half.", "The gradients are those of the magnetic state, whose order, uneven filling of the orbitals or slight distortion can give a site a gradient or an asymmetry that the structure's symmetry forbids.", "The gradient at Ir depends on how its open d shell is filled, which spin–orbit coupling, left out here, can change. In our tests on four salts of Fe with nearly degenerate d orbitals, the splittings were mostly 1.6 to 3 times too large.", "Where the asymmetry is near 1, the signs and Vzz's axis say little.", "The remaining notes are on the crystal's structure and ground state.", "The magnetic orders were compared without spin–orbit coupling, which is strong on Ir, and can change which is lowest.", "r²SCAN+U can choose the wrong magnetic order, or give one to a crystal that really has none.", "Where Cu is beyond divalent, the gap and the moments can be false: r²SCAN with a U gave both to LaCuO₃, whose films are paramagnetic metals (Wang et al., arXiv:2504.07369, 2025)."], "caution": "The crystal's structure or ground state is in some doubt; see the notes after the results.", "structure": {"cell": {"a": 6.467, "b": 9.632, "c": 7.306, "beta": 107.31}, "sites": [["Ba", "4e", 0, 0.339, 0.25], ["Cu", "4e", 0, 0.6868, 0.25], ["Ir", "4a", 0, 0, 0], ["O", "4e", 0, 0.0651, 0.25], ["O", "8f", 0.0797, 0.1852, 0.588], ["O", "8f", 0.2008, 0.443, 0.9411]], "relaxed_in": "r²SCAN+U (U = 3 eV on Cu)", "starting_structure": "a calculated one from the Alexandria database"}, "values": {"sites": {"Ir": {"isomer_shift_mm_per_s": 0.55, "quadrupole_splitting_mm_per_s": 1.67, "Vzz_1e21_V_per_m2": 9.79, "asymmetry": 0.81, "Vzz_axis": "at 81° to its shortest bond (to O)", "contact_hyperfine_field_T": null}}}, "ground_state": {"method": "r²SCAN+U", "program": "dft", "energy_above_hull_meV_per_atom": 91, "magnetic_order": "antiferromagnetic"}, "notes_on_the_results": {"notes": ["The parameters are for atoms at rest. Velocities are for the γ ray of 73 keV. They are calculated without the U, on the structure and in the magnetic order that r²SCAN+U gave. The splitting has the sign of eQVzz, for the ground level's tabulated quadrupole moment Q of +751 mb (Stone, IAEA, INDC(NDS)-0833, 2021).", "At Ir the calculation gives a contact hyperfine field of size 59.2 T.", "By Löwdin's projections in the DFT code, Ir's d orbitals hold 6.59 electrons, and dxy + dx²−y² − (dxz + dyz)/2 − dz² is 0.00, with z along the axis of Vzz. These counts move charge from anions to cations, so they compare only between sites with like neighbours, and to about 0.03 electron. A positive imbalance makes Vzz more positive, but uneven p orbitals, which aren't counted, often outweigh it.", "The isomer shift is against Ir metal, from the density at the nucleus by a straight line that is fitted to the measured shifts of 7 sites. So few sites make the known error itself unsure, and five of them are complex ions, which we calculated in salts of our own choice.", "The remaining notes are on the crystal's structure and ground state.", "The electrons with a U may settle in several states, and this is the lowest that a search found in this cell.", "The crystal has moments on Ir, which has no U, and in our tests on such compounds so narrow a gap in r²SCAN+U was typically a seventh of HSE06's."]}, "run_times": {"this_property": ["r²SCAN single point with electric field gradients (32 atoms, 224 k-points, spin-polarised): 3.8 min on 16 vCPUs (Intel Xeon).", "r²SCAN single point with electric field gradients on a coarser k-mesh as a check (32 atoms, 120 k-points, spin-polarised): 83 s on 16 vCPUs (Intel Xeon).", "r²SCAN single point, 3 runs (32 atoms, spin-polarised): from 42 s (24 k-points) to 3.3 min (210 k-points) on 16 vCPUs (AMD EPYC), summing to 7.3 min.", "Together these used 3.3 vCPU-hours."]}}